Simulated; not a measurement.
{"formula": "ScAu2", "space_group": "I4/mmm", "property": "relaxed structure and ground state", "method": {"name": "PBE", "program": "dft", "in_general": "The crystal is relaxed with density functional theory in a plane-wave PAW code, using PBE, a GGA functional, with spin. DFT starts from a learned potential's guess (PET-MAD or PET-OMat) where that lies near the starting structure, and from the starting structure too where the guess goes far. A few collinear magnetic orders are tried wherever a moment survives, and the relaxation keeps the starting symmetry unless such an order lowers it. All this is at 0 K, for perfectly ordered crystals, without zero-point energy, spin–orbit coupling, a Hubbard U or long-range dispersion forces."}, "values": {"volume_Å3_per_atom": 18.72, "density_g_per_cm3": 12.98, "formation_energy_eV_per_atom": -0.831, "band_gap_eV": 0.0, "magnetic_order": "none"}, "structure": {"cell": {"a": 3.568, "c": 8.819}, "sites": [["Sc", "2a", 0, 0, 0], ["Au", "4e", 0, 0, 0.337]], "relaxed_in": "PBE", "starting_structure": "a calculated one from the Materials Project", "before_relaxation": {"space_group": "I4/mmm", "cell": {"a": 3.544, "c": 8.777}, "sites": [["Sc", "2a", 0, 0, 0], ["Au", "4e", 0, 0, 0.3369]]}}, "notes_on_the_results": {"notes": ["Relaxed ScAu₂: space group I4/mmm, 3 atoms in the primitive cell, 18.72 Å³ per atom, 12.98 g/cm³", "Neighbours: Sc has 10 Au (8 at 2.90 and 2 at 2.97 Å) and 4 Sc at 3.57 Å. Au has 5 Au (1 at 2.88 and 4 at 2.95 Å) and 5 Sc (4 at 2.90 and 1 at 2.97 Å).", "Formation energy: −0.831 eV per atom, from hcp Sc (space group P6_3/mmc) and fcc Au (space group Fm-3m).", "Magnetism: no moments. No lower state came from starting with parallel spins.", "Band gap (PBE): none, so it is a metal. The density of states at the Fermi level, averaged over about 0.1 eV, is 0.37 per eV per atom."]}, "run_times": {"this_calculation": ["PBE single point, 4 runs (3 atoms): from 3 s (200 k-points, spin-polarised) to 4 s (576 k-points, spin-polarised, light settings) on 4 vCPUs (AMD EPYC), summing to 14 s.", "PBE relaxation, 2 runs (3 atoms): 5 s (864 k-points, 5 steps) and 13 s (4,000 k-points, 6 steps) on 4 vCPUs (AMD EPYC).", "PBE single point with band energies (3 atoms, 864 k-points, bands at 336 k-points): 8 s on 4 vCPUs (AMD EPYC).", "Together these used 2.7 vCPU-minutes."]}}